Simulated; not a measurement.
{"formula": "BaIn2O4", "space_group": "P2_1/c", "property": "relaxed structure and ground state", "method": {"name": "rVV10", "program": "VASP 6.6.1", "in_general": "The crystal is relaxed with density functional theory in VASP, a plane-wave PAW code, using rVV10, a nonlocal van der Waals functional, with spin. DFT starts from a learned potential's guess (PET-MAD or PET-OMat) where that lies near the starting structure, and from the starting structure too where the guess goes far. A few collinear magnetic orders are tried wherever a moment survives, and the relaxation keeps the starting symmetry unless such an order lowers it. All this is at 0 K, for perfectly ordered crystals, without zero-point energy, spin–orbit coupling or a Hubbard U. VASP gives the energies, forces and stresses, and our own optimiser moves the atoms and the cell, with the stress corrected for the finite cutoff."}, "values": {"volume_Å3_per_atom": 15.44, "density_g_per_cm3": 6.62, "formation_energy_eV_per_atom": -2.053, "band_gap_eV": 1.11, "least_direct_gap_eV": 1.11, "magnetic_order": "none"}, "structure": {"cell": {"a": 10.551, "b": 5.936, "c": 14.667, "beta": 109.76}, "sites": [["Ba", "4e", 0.0811, 0.2449, 0.4394], ["Ba", "4e", 0.2461, 0.7431, 0.3093], ["In", "4e", 0.0816, 0.2437, 0.1866], ["In", "4e", 0.2717, 0.749, 0.5696], ["In", "4e", 0.3797, 0.2467, 0.6925], ["In", "4e", 0.4434, 0.2454, 0.4459], ["O", "4e", 0.0092, 0.0248, 0.2714], ["O", "4e", 0.0907, 0.6897, 0.4462], ["O", "4e", 0.1882, 0.0454, 0.613], ["O", "4e", 0.2158, 0.5098, 0.6565], ["O", "4e", 0.2819, 0.1975, 0.8175], ["O", "4e", 0.3666, 0.5796, 0.9786], ["O", "4e", 0.4186, 0.0543, 0.0655], ["O", "4e", 0.4619, 0.5959, 0.1905]], "relaxed_in": "rVV10", "starting_structure": "a calculated one from the Materials Project", "before_relaxation": {"space_group": "P2_1/c", "cell": {"a": 10.577, "b": 5.93, "c": 14.674, "beta": 109.97}, "sites": [["Ba", "4e", 0.0797, 0.2437, 0.4388], ["Ba", "4e", 0.2447, 0.7424, 0.3093], ["In", "4e", 0.0822, 0.2426, 0.1863], ["In", "4e", 0.2733, 0.7492, 0.5704], ["In", "4e", 0.3788, 0.2457, 0.6939], ["In", "4e", 0.4443, 0.2461, 0.4468], ["O", "4e", 0.0093, 0.0172, 0.2682], ["O", "4e", 0.0907, 0.6934, 0.4469], ["O", "4e", 0.1883, 0.0432, 0.6146], ["O", "4e", 0.2167, 0.5073, 0.6556], ["O", "4e", 0.2835, 0.2016, 0.8177], ["O", "4e", 0.3674, 0.5788, 0.9798], ["O", "4e", 0.4186, 0.0523, 0.0652], ["O", "4e", 0.4602, 0.5962, 0.1917]]}}, "notes_on_the_results": {"notes": ["Relaxed BaIn₂O₄: space group P2_1/c, 56 atoms in the primitive cell, 15.44 Å³ per atom, 6.62 g/cm³", "Neighbours: Ba1 has 11 O at 2.64 to 3.46 Å [1 more O at 3.61 Å]. Ba2 has 9 O at 2.60 to 3.42 Å [1 more O at 3.57 Å]. In1 has 6 O at 2.11 to 2.35 Å [InO₆ octahedron, uneven bonds, angles 79 to 97°]. In2 has 6 O at 2.12 to 2.39 Å [InO₆ octahedron, uneven bonds, angles 78 to 105°]. In3 has 6 O at 2.16 to 2.41 Å. In4 has 6 O (5 at 2.10 to 2.38 and 1 at 2.67 Å). O1 has 2 In at 2.11 and 2.12 Å (161° apart) and 4 Ba (3 at 2.66 to 2.90 and 1 at 3.35 Å). O2 has 2 In at 2.17 and 2.19 Å (162° apart) and 4 Ba at 2.64 to 3.30 Å. O3 and O4 have 3 In at 2.12 to 2.30 Å and 3 Ba (1 at 2.61 to 2.69 and 2 at 3.19 to 3.40 Å). O5 has 3 In (1 at 2.10, 1 at 2.35 and 1 at 2.41 Å) and 2 Ba at 2.64 and 3.22 Å. O6 has 3 In (2 at 2.17 and 1 at 2.21 Å) and 2 Ba at 2.60 and 3.46 Å. O7 has 4 In at 2.21 to 2.39 Å. O8 has 4 In (3 at 2.16 to 2.37 and 1 at 2.67 Å) and 1 Ba at 3.42 Å. The shortest In–In distance is 3.09 Å and Ba–In 3.48 Å.", "Formation energy: −2.053 eV per atom, from bcc Ba (space group Im-3m), fcc In (space group Fm-3m, not its usual form) and O₂ molecules.", "Magnetism: no moments survive from a start with parallel spins.", "Band gap (rVV10): 1.11 eV, direct, at Γ."]}, "run_times": {"this_calculation": ["The learned potential PET-MAD, first guess at the structure, which DFT may not use (56 atoms): 16 s on 4 vCPUs (Intel Xeon).", "VASP, rVV10 single point, 2 runs (56 atoms): 15 min (9 k-points, spin-polarised, light settings) and 37 min (30 k-points) on 32 vCPUs.", "The learned potential PET-OMat, finite-difference Hessian to precondition DFT's relaxation (56 atoms): 22 s on 4 vCPUs (AMD EPYC).", "VASP, rVV10 relaxation (56 atoms, 9 k-points, 4 steps): 30 min on 32 vCPUs (Intel Xeon).", "VASP, rVV10 single point with band energies (56 atoms, 12 k-points, bands at 45 k-points): 76 min on 32 vCPUs (Intel Xeon).", "Together these used 84 vCPU-hours."]}}